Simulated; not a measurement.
{"formula": "RhZn7", "space_group": "Fm-3m", "property": "orbital make-up of the electronic states", "method": {"name": "r²SCAN, with Löwdin's projections of the states", "program": "our DFT code", "known_error": "In our tests on 61 crystals, our DFT code and VASP agreed within 0.05 eV on a centre and 1 point on a share nine times in ten, but another choice of orbitals often changes a share by 10 to 60% of itself, and typically moves a centre by 0.1 eV, or by 0.3 for an early metal's d and 0.7 for a metal's p."}, "notes": ["Our DFT code projects the states on free atoms' orbitals, made orthogonal by Löwdin's method, and our own script averages over energy, so counts and shares are approximate.", "A shell's centre is the mean energy of the middle 80% of its filled states, over all its element's atoms, and its marks are the means around their 10% and 90% points. Its count includes its share of the bonds, so a formally empty shell has one too.", "In our tests against measurement (in arXiv:1505.05245 and arXiv:2007.11150), r²SCAN put the d states of Zn and Cd 1.6 to 3.2 eV too high.", "Energies are from the Fermi level, and states are counted down to −12 eV, or −17 for Zn 3d. A shell may have gaps between its marks, so its centre is a mean and needn't be a level. Weight in a distant band can pull a mark far out, and the centre too.", "Densities of states are of both spins, and are converged to about 5%, except beside narrow peaks and in dips. Those at the Fermi level are averaged over about 0.1 eV, so beside a steep edge they take in its tail."], "caution": "Some of these results are doubtful; see the notes after them.", "values": {"filled_shells": {"Rh 4d": {"electrons_per_atom": 8.8, "centre_eV": -2.56, "lower_mark_eV": -4.9, "upper_mark_eV": -1.0}, "Zn 3d": {"electrons_per_atom": 10.0, "centre_eV": -7.9, "lower_mark_eV": -8.6, "upper_mark_eV": -7.3}}, "states_at_the_fermi_level_per_eV_per_atom": 0.31, "mean_states_per_eV_per_atom_in_ranges_from_the_fermi_level": {"−1.5 to 0 eV": 0.32, "−0.3 to 0 eV": 0.38, "0 to 0.3 eV": 0.28, "0 to 1.5 eV": 0.26}, "shares_at_the_fermi_level_percent": {"Rh 4d": 23, "Zn 3d": 2, "the rest": 75}, "states_at_the_fermi_level_per_eV_per_atom_of_its_element": {"Rh 4d": 0.57, "Zn 3d": 0.007}}, "structure": {"cell": {"a": 7.597}, "sites": [["Rh", "4a", 0, 0, 0], ["Zn", "4b", 0.5, 0.5, 0.5], ["Zn", "24d", 0, 0.25, 0.25]], "relaxed_in": "r²SCAN", "starting_structure": "a calculated one from the Alexandria database"}, "ground_state": {"method": "r²SCAN", "program": "our DFT code", "energy_above_hull_meV_per_atom": 45, "magnetic_order": "none"}, "notes_on_the_results": {"notes": ["Within 1.5 eV of the Fermi level the density of states, per eV and atom and averaged over about 0.1 eV, is highest (0.44) at −1.45 eV. Within 1.5 eV of the Fermi level it is lowest (0.16) at −1.00 eV.", "The rest of the states lies in shells that aren't named, such as most elements' outer s, or in no orbital, as between the atoms. At the Fermi level it is so large that the named shells are a poor description. Most metals' empty p shells aren't projected on, so their neighbours' counts and shares take in part of that weight."]}, "run_times": {"this_property": ["Our DFT code, r²SCAN single point with density of states (8 atoms, 8×8×8 k-mesh, 15×15×15 k-mesh for the density of states): 15 s on 4 vCPUs (AMD EPYC)."]}}